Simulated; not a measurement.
{"formula": "CaFe3Ti4O12", "space_group": "Im-3", "property": "band gap", "method": {"name": "HSE06, without phonons or spin–orbit coupling", "program": "dft", "known_error": "In our tests on 44 magnetic insulators of 3d metals, HSE06 missed the measured gap, mostly an edge of absorption, by 0.7 eV on average, and was usually too wide."}, "notes": ["The least direct gap is taken within one spin.", "The remaining notes are on the crystal's structure and ground state.", "The measured crystal that matches it was made under high pressure, and may be only metastable at normal pressure.", "r²SCAN+U can choose the wrong magnetic order, or give one to a crystal that really has none."], "caution": "The crystal's structure or ground state is in some doubt; see the notes after the results.", "structure": {"cell": {"a": 7.48}, "sites": [["Ca", "2a", 0, 0, 0], ["Fe", "6b", 0, 0.5, 0.5], ["Ti", "8c", 0.25, 0.25, 0.25], ["O", "24g", 0, 0.1883, 0.2985]], "relaxed_in": "r²SCAN+U (U = 2.5 eV on Fe and 1.4 eV on Ti)", "starting_structure": "a measured one from the Crystallography Open Database"}, "values": {"band_gap_eV": 2.02, "gap_type": "between opposite spins", "valence_top_at": "H", "conduction_bottom_at": "H", "least_direct_gap_eV": 2.04, "least_direct_gap_at": "H", "sizes_of_the_largest_moments_within_atomic_spheres_μB": {"Fe": 3.43}}, "measured": ["Measured: ordered moment 3.78 μB (for Fe, 1.5 K, neutron powder diffraction)."], "ground_state": {"method": "r²SCAN+U", "program": "dft", "energy_above_hull_meV_per_atom": 29, "band_gap_eV": 1.55, "magnetic_order": "ferromagnetic", "kind_of_order_is_decided_in_this_method": false}, "notes_on_the_results": {"notes": ["The valence top is in the minority spin, and the conduction bottom in the other.", "The remaining notes are on the crystal's structure and ground state.", "The magnetic order is undecided, since the lowest states are too close to rank with confidence.", "The gap depends on the order: in r²SCAN+U and on the same k-points, another state, with opposed spins and no net moment, has a gap that is 0.12 eV wider."]}, "run_times": {"this_property": ["HSE06 single point, 2 runs (20 atoms, 32 k-points, spin-polarised): 32 to 60 s each on 16 vCPUs.", "PBEsol+U single point, 2 runs (20 atoms, 3×3×3 k-mesh, spin-polarised): 5 to 8 s each on 4 vCPUs.", "PBEsol+U search for the lowest filling of the orbitals (20 atoms, 3×3×3 k-mesh, spin-polarised, light settings): 47 s on 4 vCPUs (Intel Xeon 6975P-C).", "Together these used 29 vCPU-minutes."]}}